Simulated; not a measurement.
{"formula": "Pb7SnTe8", "space_group": "Fm-3m", "property": "quasiparticle band gap", "method": {"name": "G₀W₀ from r²SCAN, without phonons or spin–orbit coupling", "program": "dft", "known_error": "In our tests on nine simple compounds of Tl, Pb or Bi, G₀W₀ from r²SCAN was 0.7 eV too wide on average without spin–orbit coupling."}, "notes": ["Whether the gap is direct is left open, since the calculated cell is nearly 8 copies of a smaller one, whose bands it folds together.", "Spin–orbit coupling on Pb, Sn and Te can narrow the gap by tenths of an eV or more where their p or d states form a band edge, above all a degenerate one.", "The DFT code gives the quasiparticle levels, and our own scripts extrapolate them in plane waves and k-points and interpolate them onto a denser mesh of k-points."], "structure": {"cell": {"a": 12.943}, "sites": [["Pb", "4a", 0, 0, 0], ["Pb", "24d", 0, 0.25, 0.25], ["Sn", "4b", 0.5, 0.5, 0.5], ["Te", "8c", 0.25, 0.25, 0.25], ["Te", "24e", 0.2527, 0, 0]], "relaxed_in": "r²SCAN+rVV10", "starting_structure": "an ordered model of a disordered alloy, made by putting other elements into a structure from the Materials Project or the Crystallography Open Database and relaxing it with the learned potential PET-OMat"}, "values": {"band_gap_eV": 0.83, "gap_type": null, "least_direct_gap_eV": null, "numerical_error_eV": 0.06, "quasiparticle_weight_at_valence_top": 0.77, "quasiparticle_weight_at_conduction_bottom": 0.78, "gap_between_the_same_states_in_r²SCAN_eV": 0.62, "gap_between_the_same_states_with_bare_exchange_eV": 4.0, "band_gap_with_spin_orbit_eV": null}, "ground_state": {"method": "r²SCAN+rVV10", "program": "dft", "energy_above_hull_meV_per_atom": 2, "band_gap_eV": 0.59, "band_gap_with_spin_orbit_eV": 0.0, "magnetic_order": "none"}, "notes_on_the_results": {"notes": ["G₀W₀ starts from r²SCAN without rVV10, whose gap on this structure is 0.62 eV.", "On 27 k-points, with the screening and the empty bands cut off at 100 eV, G₀W₀'s gap is an unconverged 0.69 eV. Extrapolating the mesh, from 16 and 27 points, changes that by +0.01 eV. Extrapolating the basis, by runs with harder PAW files and cutoffs of up to 260 eV on a coarser mesh, and by a remainder that is fitted to higher cutoffs in small cells, changes it by +0.13 eV. The numerical error is about ±0.06 eV, mostly from the basis.", "The gap with spin–orbit coupling isn't given as a value. The coupling leaves r²SCAN with little or no gap. Adding its shifts all the same would leave 0.17 eV, which may be far out."]}, "run_times": {"this_property": ["G₀W₀@r²SCAN quasiparticle energies with their ground state, 3 runs (16 atoms): from 17 s (16 k-points, 1,351 bands, 100 eV screening cutoff) to 45 s (3×3×3 k-mesh, 1,351 bands, 100 eV screening cutoff) on 16 vCPUs (AMD EPYC), summing to 89 s.", "G₀W₀@r²SCAN quasiparticle energies with their ground state, 2 runs (16 atoms, 1 k-point): 17 s (1,351 bands, 100 eV screening cutoff) and 35 s (1,476 bands, 105 eV screening cutoff) on 4 vCPUs (AMD EPYC).", "G₀W₀@r²SCAN quasiparticle energies with their ground state (16 atoms, 1 k-point, 5,313 bands, 260 eV screening cutoff): 84 s on 60 vCPUs (Intel Xeon).", "r²SCAN+rVV10 single point with band energies, 2 runs (16 atoms, 4×4×4 k-mesh): 12 s (bands at 1 k-point) and 15 s (bands at 4 k-points) on 4 vCPUs (AMD EPYC).", "r²SCAN single point, 2 runs (16 atoms): 8 s (16 k-points) and 16 s (4×4×4 k-mesh) on 4 vCPUs (AMD EPYC).", "r²SCAN single point with band energies, 3 runs (16 atoms, 4×4×4 k-mesh): from 12 s (bands at 2 k-points) to 21 s (bands at 20 k-points) on 4 vCPUs (AMD EPYC), summing to 45 s.", "r²SCAN+SOC single point with band energies (16 atoms, 3×3×3 k-mesh, with a search for the band edges over many further k-points): 16 s on 16 vCPUs (AMD EPYC).", "Together these used 2.0 vCPU-hours."]}}